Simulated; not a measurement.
{"series": "Responses to fields and strains: Fluorite oxides with 1 Ba on cation sites and 1 anion vacancy, in a cell of 32 formula units, as a (001) film at 0% strain", "what_changes": "the host", "about": "These values are gathered from the members' own records, and the series may have further members that aren't given here. A pair of members is compared in the methods that have both. The methods disagree on it if two put it in opposite orders, each by more than any stated margin, and it's otherwise too close to tell if one is within that margin. Signs are counted likewise. A percentage is null where the mean size is within the margin. Agreement between methods doesn't show that they're right.", "quantities": [{"quantity": "the polar phase's static permittivity normal to the film", "methods_and_checks": ["DFT, for one domain at 0 K, from structures that the learned potential PET-MAD proposed. Each functional has its own relaxations. Against measurements, the static permittivity of stress-free cells in r²SCAN+rVV10 had errors of −31 to +145% (8 values) in HfO2 and its alloys and −11 to +27% (6 values) in ZrO2 and its alloys."], "members": [{"member": "Hf0.5Zr0.5O2", "r²SCAN+rVV10": 24.9, "r²SCAN": 25.7, "PBEsol": 25.8, "LDA": 24.3}, {"member": "HfO2", "r²SCAN+rVV10": 22.2, "r²SCAN": 23.0, "PBEsol": 23.2, "LDA": 21.9}, {"member": "ZrO2", "r²SCAN+rVV10": 27.7, "r²SCAN": 28.6, "PBEsol": 28.5, "LDA": 26.8}], "agreement": {"margin": 0.3, "all methods": {"on_each_member's_sign": {"agree": 3, "disagree": 0}, "on_each_pair's_order": {"agree": 3, "disagree": 0}}, "r²SCAN against r²SCAN+rVV10": {"on_each_member's_sign": {"agree": 3, "disagree": 0}, "on_each_pair's_order": {"agree": 3, "disagree": 0}, "mean_difference": 0.833, "mean_absolute_difference_as_percent_of_the_mean_size": 3.3, "mean_absolute_difference_in_changes_between_members_as_percent_of_their_mean_size": 1.8}, "PBEsol against r²SCAN+rVV10": {"on_each_member's_sign": {"agree": 3, "disagree": 0}, "on_each_pair's_order": {"agree": 3, "disagree": 0}, "mean_difference": 0.9, "mean_absolute_difference_as_percent_of_the_mean_size": 3.6, "mean_absolute_difference_in_changes_between_members_as_percent_of_their_mean_size": 3.6}, "LDA against r²SCAN+rVV10": {"on_each_member's_sign": {"agree": 3, "disagree": 0}, "on_each_pair's_order": {"agree": 3, "disagree": 0}, "mean_difference": -0.6, "mean_absolute_difference_as_percent_of_the_mean_size": 2.4, "mean_absolute_difference_in_changes_between_members_as_percent_of_their_mean_size": 10.9}}}, {"quantity": "the polar phase's e33, in C/m²", "methods_and_checks": ["DFT, for one domain at 0 K, from structures that the learned potential PET-MAD proposed. Each functional has its own relaxations. Signs are for an axis along the polarisation, as counted from the fluorite structure. This quantity wasn't checked against measurements in HfO2 or ZrO2."], "members": [{"member": "Hf0.5Zr0.5O2", "r²SCAN+rVV10": -1.51, "r²SCAN": -1.35, "PBEsol": -1.43, "LDA": -1.65}, {"member": "HfO2", "r²SCAN+rVV10": -1.41, "r²SCAN": -1.29, "PBEsol": -1.35, "LDA": -1.51}, {"member": "ZrO2", "r²SCAN+rVV10": -1.61, "r²SCAN": -1.42, "PBEsol": -1.52, "LDA": -1.81}], "agreement": {"margin": 0.015, "all methods": {"on_each_member's_sign": {"agree": 3, "disagree": 0}, "on_each_pair's_order": {"agree": 3, "disagree": 0}}, "r²SCAN against r²SCAN+rVV10": {"on_each_member's_sign": {"agree": 3, "disagree": 0}, "on_each_pair's_order": {"agree": 3, "disagree": 0}, "mean_difference": 0.157, "mean_absolute_difference_as_percent_of_the_mean_size": 10.4, "mean_absolute_difference_in_changes_between_members_as_percent_of_their_mean_size": 35.0}, "PBEsol against r²SCAN+rVV10": {"on_each_member's_sign": {"agree": 3, "disagree": 0}, "on_each_pair's_order": {"agree": 3, "disagree": 0}, "mean_difference": 0.0767, "mean_absolute_difference_as_percent_of_the_mean_size": 5.1, "mean_absolute_difference_in_changes_between_members_as_percent_of_their_mean_size": 15.0}, "LDA against r²SCAN+rVV10": {"on_each_member's_sign": {"agree": 3, "disagree": 0}, "on_each_pair's_order": {"agree": 3, "disagree": 0}, "mean_difference": -0.147, "mean_absolute_difference_as_percent_of_the_mean_size": 9.7, "mean_absolute_difference_in_changes_between_members_as_percent_of_their_mean_size": 50.0}}}, {"quantity": "the polar phase's d33 with its plane clamped, in pm/V", "methods_and_checks": ["DFT, for one domain at 0 K, from structures that the learned potential PET-MAD proposed. Each functional has its own relaxations. Signs are for an axis along the polarisation, as counted from the fluorite structure. This quantity wasn't checked against measurements in HfO2 or ZrO2."], "members": [{"member": "Hf0.5Zr0.5O2", "r²SCAN+rVV10": -4.17, "r²SCAN": -3.7, "PBEsol": -4.08, "LDA": -4.59}, {"member": "HfO2", "r²SCAN+rVV10": -3.71, "r²SCAN": -3.37, "PBEsol": -3.7, "LDA": -4.02}, {"member": "ZrO2", "r²SCAN+rVV10": -4.6, "r²SCAN": -4.01, "PBEsol": -4.48, "LDA": -5.18}], "agreement": {"margin": 0.05, "all methods": {"on_each_member's_sign": {"agree": 3, "disagree": 0}, "on_each_pair's_order": {"agree": 3, "disagree": 0}}, "r²SCAN against r²SCAN+rVV10": {"on_each_member's_sign": {"agree": 3, "disagree": 0}, "on_each_pair's_order": {"agree": 3, "disagree": 0}, "mean_difference": 0.467, "mean_absolute_difference_as_percent_of_the_mean_size": 11.2, "mean_absolute_difference_in_changes_between_members_as_percent_of_their_mean_size": 28.1}, "PBEsol against r²SCAN+rVV10": {"on_each_member's_sign": {"agree": 3, "disagree": 0}, "on_each_pair's_order": {"agree": 3, "disagree": 0}, "mean_difference": 0.0733, "mean_absolute_difference_as_percent_of_the_mean_size": 1.8, "mean_absolute_difference_in_changes_between_members_as_percent_of_their_mean_size": 12.4}, "LDA against r²SCAN+rVV10": {"on_each_member's_sign": {"agree": 3, "disagree": 0}, "on_each_pair's_order": {"agree": 3, "disagree": 0}, "mean_difference": -0.437, "mean_absolute_difference_as_percent_of_the_mean_size": 10.5, "mean_absolute_difference_in_changes_between_members_as_percent_of_their_mean_size": 30.3}}}, {"quantity": "the tetragonal phase's static permittivity normal to the film, with its fourfold axis in the film's plane", "methods_and_checks": ["DFT, for one domain at 0 K, from structures that the learned potential PET-MAD proposed. Each functional has its own relaxations. Against measurements, the static permittivity of stress-free cells in r²SCAN+rVV10 had errors of −31 to +145% (8 values) in HfO2 and its alloys and −11 to +27% (6 values) in ZrO2 and its alloys."], "members": [{"member": "Hf0.5Zr0.5O2", "note": "In every method the tetragonal cell has distorted with the cell's own period, and only 41 to 55% of the Hf and Zr that could have eight bonds keep them. That can halve its permittivity.", "r²SCAN": 37.4, "PBEsol": 36.8, "LDA": 34.4}, {"member": "HfO2", "note": "In every method the tetragonal cell has distorted with the cell's own period, and only 29 to 44% of the Hf and Zr that could have eight bonds keep them. That can halve its permittivity.", "r²SCAN+rVV10": 32.6, "r²SCAN": 34.6, "PBEsol": 34.8, "LDA": 32.5}, {"member": "ZrO2", "note": "In r²SCAN and PBEsol the tetragonal cell has distorted with the cell's own period, and only 44 to 77% of the Hf and Zr that could have eight bonds keep them. That can halve its permittivity. The tetragonal phase's ions don't respond linearly to fields of ±1 MV/cm in r²SCAN+rVV10, so its linear values may hold only for much smaller ones. The tetragonal phase's atoms moved further after its cell was relaxed, which leaves a stress of 0.4 GPa in PBEsol.", "r²SCAN+rVV10": 66.5, "r²SCAN": 44.9, "PBEsol": 58.0, "LDA": 59.3}]}, {"quantity": "the monoclinic phase's static permittivity normal to the film, with its long axis (when stress-free) along the film's normal and its twofold axis in the film's plane", "methods_and_checks": ["DFT, for one domain at 0 K, from structures that the learned potential PET-MAD proposed. Each functional has its own relaxations. Against measurements, the static permittivity of stress-free cells in r²SCAN+rVV10 had errors of −31 to +145% (8 values) in HfO2 and its alloys and −11 to +27% (6 values) in ZrO2 and its alloys."], "members": [{"member": "Hf0.5Zr0.5O2", "r²SCAN+rVV10": 16.1, "r²SCAN": 16.5, "PBEsol": 16.7, "LDA": 15.8}, {"member": "HfO2", "r²SCAN+rVV10": 15.1, "r²SCAN": 15.6, "PBEsol": 15.8, "LDA": 15.0}, {"member": "ZrO2", "r²SCAN+rVV10": 17.0, "r²SCAN": 17.5, "PBEsol": 17.6, "LDA": 16.5}], "agreement": {"margin": 0.2, "all methods": {"on_each_member's_sign": {"agree": 3, "disagree": 0}, "on_each_pair's_order": {"agree": 3, "disagree": 0}}, "r²SCAN against r²SCAN+rVV10": {"on_each_member's_sign": {"agree": 3, "disagree": 0}, "on_each_pair's_order": {"agree": 3, "disagree": 0}, "mean_difference": 0.467, "mean_absolute_difference_as_percent_of_the_mean_size": 2.9, "mean_absolute_difference_in_changes_between_members_as_percent_of_their_mean_size": 5.3}, "PBEsol against r²SCAN+rVV10": {"on_each_member's_sign": {"agree": 3, "disagree": 0}, "on_each_pair's_order": {"agree": 3, "disagree": 0}, "mean_difference": 0.633, "mean_absolute_difference_as_percent_of_the_mean_size": 3.9, "mean_absolute_difference_in_changes_between_members_as_percent_of_their_mean_size": 5.3}, "LDA against r²SCAN+rVV10": {"on_each_member's_sign": {"agree": 3, "disagree": 0}, "on_each_pair's_order": {"agree": 3, "disagree": 0}, "mean_difference": -0.3, "mean_absolute_difference_as_percent_of_the_mean_size": 1.9, "mean_absolute_difference_in_changes_between_members_as_percent_of_their_mean_size": 21.1}}}]}